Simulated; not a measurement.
{"formula": "K2Er2PaS6", "space_group": "C2/m", "property": "relaxed structure and formation energy", "method": {"name": "r²SCAN+rVV10", "program": "our DFT code", "known_error": "On compounds of Pa to Cm in our tests, with or without rVV10, it missed over 50 measured formation enthalpies by 0.07 to 0.08 eV per atom and 147 volumes by 2.2% on average. Its competing phases and elements may have used any of our builds. Put on one zero, their energies agreed within 0.13 meV per atom in nine of ten, but about one magnetic run in fifty ended in another state."}, "notes": ["A learned potential took the relaxation's first steps, and DFT finished it. No distortion of lower symmetry was looked for, except any that an order of spins or orbitals brings, so the crystal may be unstable against one.", "The values with spin–orbit coupling rest on a further run, with no atom moved and the spins started along c. All the others leave it out. With Pa to Cm we haven't tested the coupling's effect on the formation energy against measurement, and it can differ much between functionals and between programs.", "The hull is built from a list of measured and predicted phases of these elements, in the same method. Most of those were relaxed by a learned potential and then loosely by DFT, which in a few left the potential's cell as it was.", "A label such as S1 counts that element's sites, in the structure's order.", "Our list of phases has no other structure of this formula, so none was compared.", "Few compounds of Pa have been made, so a missing competing phase is likelier than usual.", "Er is calculated as trivalent, with its 4f electrons held in the core, so their moment and levels are left out. Its PAW file is pslibrary's, regenerated with an added f projector that was set by agreement with VASP.", "Holding 4f in the core leaves false steps in formation energy from one lanthanide to the next. The energy above the hull mostly cancels these steps. A frozen 4f shell overstates the lanthanides' contraction. In our r²SCAN tests against measured cells, insulators' volumes were typically 2% too large with Pr or Nd and 1 to 2% too small with Dy to Tm, against 0.5% too large with Y, La or Lu.", "A partly filled 5f shell has several states in r²SCAN, and a calculation can end in one that is up to 0.1 eV per atom above the lowest, with another gap and another ranking of the magnetic orders.", "The moments on protactinium are the spins alone, without the orbital moment, which opposes the spin and is usually as large or larger. The real moments on protactinium, and their order, may be quite different, or they may vanish.", "Protactinium has no stable isotope, so this crystal is radioactive.", "In our tests on compounds of Th, Pa and U, spin–orbit coupling's change in the formation energy was up to 0.08 eV per atom more positive in VASP than in our DFT code.", "Its values with spin–orbit coupling are our DFT code's without it, plus the changes that VASP finds in r²SCAN, since our DFT code can't add it with our PAW files that hold 4f electrons in the core.", "r²SCAN+rVV10 can choose the wrong magnetic order, or give one to a crystal that really has none."], "caution": "Some of these results are doubtful; see the notes after them.", "structure": {"cell": {"a": 6.892, "b": 11.955, "c": 7.734, "beta": 107.36}, "sites": [["K", "4g", 0, 0.1676, 0], ["Er", "4h", 0, 0.3339, 0.5], ["Pa", "2c", 0, 0, 0.5], ["S", "4i", 0.2674, 0, 0.301], ["S", "8j", 0.2328, 0.1683, 0.6985]], "relaxed_in": "r²SCAN+rVV10", "before_relaxation": {"source": "a calculated one from the Alexandria database", "space_group": "C2/m", "cell": {"a": 6.935, "b": 12.002, "c": 7.89, "beta": 107.23}, "sites": [["K", "4g", 0, 0.1679, 0], ["Er", "4h", 0, 0.3338, 0.5], ["Pa", "2c", 0, 0, 0.5], ["S", "4i", 0.2651, 0, 0.305], ["S", "8j", 0.2306, 0.1671, 0.6951]]}}, "values": {"formation_energy_eV_per_atom": -2.108, "energy_above_hull_meV_per_atom": 25, "band_gap_eV": 0.66, "gap_is_direct": false, "least_direct_gap_eV": 0.71, "density_g_per_cm3": 4.57, "volume_Å3_per_atom": 27.65, "magnetic_order_without_4f_moments": "ferromagnetic", "kind_of_order_is_decided_in_this_method": false, "net_moment_without_4f_moments_μB_per_formula_unit": 1.0, "formation_energy_with_spin_orbit_eV_per_atom": -2.093, "band_gap_with_spin_orbit_eV": 0.58, "dimensions_of_bonding": 3, "is_polar": false, "nearest_neighbours_Å": {"Er–S": 2.72, "Pa–S": 2.73, "K–S": 3.18}, "neighbours": {"K": "6 S (2 at 3.18 and 4 at 3.20 Å) [KS₆ octahedron, angles 77 to 104°]", "Er": "6 S (4 at 2.72 and 2 at 2.73 Å) [ErS₆ octahedron, angles 86 to 94°]", "Pa": "6 S (2 at 2.73 and 4 at 2.74 Å) [PaS₆ octahedron, angles 86 to 94°]", "S1": "2 Er at 2.72 Å, 1 Pa at 2.73 Å and 2 K at 3.20 Å", "S2": "2 Er at 2.72 and 2.73 Å, 1 Pa at 2.74 Å and 2 K at 3.18 and 3.20 Å"}, "shortest_distances_of_other_pairs_Å": {"K–K": 3.97, "Er–Er": 3.97, "Er–Pa": 3.98}, "lowest_mixture_of_other_formulas": [{"formula": "KErS2", "space_group": "R-3m", "share_of_atoms": 0.727, "formation_energy_eV_per_atom": -2.207, "structure_is_from": "the Materials Project"}, {"formula": "PaS2", "space_group": "P-62m", "share_of_atoms": 0.273, "formation_energy_eV_per_atom": -1.935, "structure_is_by_analogy": true}], "energy_above_that_mixture_meV_per_atom": 25}, "notes_on_the_results": {"notes": ["Through its 6 S, Er shares edges with 3 Er and 3 Pa. Through its 6 S, Pa shares edges with 6 Er. That count leaves out K.", "The formation energy is relative to bcc K, hcp Er (taken without spin, though weak 5d moments would lower that metal by about 20 meV per atom in r²SCAN with 4f frozen), tetragonal Pa and orthorhombic S₈.", "The magnetic order is undecided, since the lowest states are too close to rank with confidence.", "The band gap is indirect, from Γ to the zone-boundary point k = (0.5, 0.5, −0.5). Both edges of the gap belong to the majority spin. The least direct gap within one spin lies at the zone-boundary point k = (0, 1, 0). r²SCAN puts the filled 5f levels of protactinium too high and the empty ones too low, so the real gap may be much wider than r²SCAN's. Here k is in the reciprocal axes of the conventional cell.", "In VASP's r²SCAN, the gap with spin–orbit coupling is 0.67 eV, against 0.75 eV without it."]}, "run_times": {"relaxation_and_ground_state": ["The learned potential PET-OMat, first guess at the structure, which DFT may not use (11 atoms): 11 s on 4 vCPUs (AMD EPYC).", "Our DFT code, r²SCAN+rVV10 single point, 2 runs (11 atoms): 15 s (32 k-points, spin-polarised) and 17 s (80 k-points, light settings) on 4 vCPUs (Intel Xeon).", "Our DFT code, r²SCAN+rVV10 single point, 15 runs (spin-polarised): from 8 s (11 atoms, 80 k-points, light settings) to 31 s (44 atoms, 25 k-points, light settings) on 16 vCPUs (Intel Xeon), summing to 4.5 min.", "Our DFT code, r²SCAN+rVV10 relaxation (11 atoms, 63 k-points, spin-polarised, 5 steps): 22 s on 16 vCPUs (Intel Xeon).", "Our DFT code, r²SCAN+rVV10 single point with band energies, 2 runs (11 atoms, 160 k-points, spin-polarised): 24 s (bands at 17 k-points) and 31 s (bands at 129 k-points) on 16 vCPUs (Intel Xeon)."]}}